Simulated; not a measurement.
{"formula": "AgRhS2", "space_group": "R-3m", "property": "phonon spectrum", "method": {"name": "harmonic phonons by finite displacements in r²SCAN", "program": "Our DFT code for the forces and phonopy 4.13 for the interpolation, with our own scripts for the force constants and sums", "known_error": "In our tests of r²SCAN, 11 of 136 crystals with a measured structure had an imaginary mode, and in 7 crystals whose lowest mode was at 20i to 73i cm⁻¹, VASP's lay within 9 cm⁻¹ of it."}, "notes": ["The force constants are from frozen waves at 8 distinct wavevectors, on a superlattice that is at least 14 Å across.", "The LO–TO splitting is from Born charges and ε∞ found by perturbation theory in our DFT code with r²SCAN.", "The zone's boundary is listed only where a wave doubles the cell.", "The dispersion's lines are in the reciprocal axes of the conventional cell, and run from Γ up to the wave that doubles the primitive cell. A point with * is interpolated, which is least sure for the lowest branches, and can make a real mode imaginary. At ζ = 0 the longitudinal modes have their shift for that direction.", "A negative frequency is an imaginary one.", "Wavevectors q are in the reciprocal axes of the conventional cell.", "The remaining notes are on the crystal's structure and ground state.", "r²SCAN puts Cu's and Ag's filled d levels too high, so such a compound's gap is typically 0.6 to 1.1 eV too narrow, and can close."], "caution": "Some of these results are doubtful; see the notes after them.", "values": {"has_imaginary_modes": true, "most_imaginary_frequency_cm-1": -21, "most_imaginary_at": "q = (0, 1/2, 1)", "highest_frequency_cm-1": 412, "optical_frequencies_at_gamma_cm-1": [66, 66, 191, 293, 293, 363, 363, 381, 399], "frequencies_at_zone_boundary_cm-1": {"q = (0, 1/2, 1)": [-21, 46, 124, 163, 190, 249, 284, 323, 327, 342, 367, 376], "q = (1/2, 0, 1/2)": [21, 50, 129, 160, 174, 251, 292, 312, 332, 341, 353, 382], "q = (0, 0, 3/2)": [22, 22, 54, 54, 132, 145, 300, 300, 356, 356, 363, 412]}, "dispersion_cm-1": {"(ζ, 0, 0)": {"ζ = 0": [0, 0, 0, 66, 66, 191, 293, 293, 363, 367, 381, 399], "ζ = 3/8*": [28, 48, 103, 145, 184, 226, 296, 303, 335, 340, 373, 381], "ζ = 3/4": [35, 52, 99, 108, 151, 178, 299, 309, 334, 349, 366, 402], "ζ = 9/8*": [40, 47, 65, 78, 103, 169, 297, 302, 352, 355, 368, 408], "ζ = 3/2": [-21, 46, 124, 163, 190, 249, 284, 323, 327, 342, 367, 376]}, "(ζ, ζ, 0)": {"ζ = 0": [0, 0, 0, 66, 66, 191, 293, 293, 363, 367, 381, 399], "ζ = 1/6*": [40, 42, 69, 125, 182, 184, 292, 309, 338, 343, 378, 389], "ζ = 1/4": [32, 37, 110, 175, 181, 228, 286, 315, 335, 337, 371, 371], "ζ = 1/3*": [23, 34, 128, 174, 216, 217, 281, 326, 330, 347, 353, 367], "ζ = 1/2": [-21, 46, 124, 163, 190, 249, 284, 323, 327, 342, 367, 376]}, "(0, 0, ζ)": {"ζ = 0": [0, 0, 0, 66, 66, 193, 293, 293, 363, 363, 381, 399], "ζ = 3/8*": [7, 7, 38, 64, 64, 190, 294, 294, 362, 362, 377, 402], "ζ = 3/4*": [14, 14, 61, 61, 75, 180, 296, 296, 360, 360, 370, 407], "ζ = 9/8*": [19, 19, 56, 56, 108, 163, 299, 299, 357, 357, 365, 410], "ζ = 3/2": [22, 22, 54, 54, 132, 145, 300, 300, 356, 356, 363, 412]}}, "density_of_states": {"bin_width_cm-1": 25, "percent_of_modes": [3, 12, 3, 3, 5, 5, 7, 7, 2, 4, 0, 9, 8, 15, 10, 7, 1], "percent_imaginary": 0.8}, "mean_frequency_cm-1": null, "zero_point_energy_meV_per_atom": null, "vibrational_entropy_J_per_K_mol_atoms": null, "isochoric_heat_capacity_J_per_K_mol_atoms": null}, "structure": {"cell": {"a": 3.534, "c": 21.439}, "sites": [["Ag", "3a", 0, 0, 0], ["Rh", "3b", 0, 0, 0.5], ["S", "6c", 0, 0, 0.1107]], "relaxed_in": "r²SCAN", "starting_structure": "a calculated one from the Open Quantum Materials Database"}, "ground_state": {"method": "r²SCAN", "program": "our DFT code", "energy_above_hull_meV_per_atom": 0, "magnetic_order": "none"}, "notes_on_the_results": {"notes": ["There are imaginary modes at 1 of the 8 wavevectors that were calculated. The lowest calculated mode is 21i cm⁻¹ at q = (0, 1/2, 1). It has 98% of its kinetic energy on Ag, and moves the atoms mostly perpendicular to c. Ag moves furthest. So the crystal would probably distort at 0 K, unless zero-point motion prevents it. Heat can make such a structure stable, which harmonic phonons can't show.", "The optical frequencies at Γ are without the shift of the longitudinal modes, which takes none above the highest.", "The sums over the modes don't count as values, since they need every mode to be real. With every imaginary mode, which is 0.8% of all, taken as a real one of the same size, the sums over the zone give a mean frequency of 227 cm⁻¹, a zero-point energy of 42.3 meV per atom, and at 298 K an entropy of 31.1 and a heat capacity of 22.1 J/(K·mol of atoms). The lowest gap in the spectrum runs from 251 to 281 cm⁻¹."]}, "run_times": {"this_property": ["Our DFT code, r²SCAN single point, 19 runs: from 8 s (4 atoms, 512 k-points) to 35 s (8 atoms, 256 k-points) on 4 vCPUs (AMD EPYC), summing to 7.7 min.", "Our DFT code, r²SCAN single point, 15 runs (16 atoms, 128 k-points): 16 to 20 s each on 16 vCPUs (AMD EPYC), summing to 4.5 min.", "Our DFT code, r²SCAN DFPT permittivity and Born charges with their ground state (4 atoms, 338 k-points, further k-points of its own for the field's response): 36 s on 4 vCPUs (AMD EPYC).", "phonopy, phonon spectrum and thermal properties from given force constants (4 atoms): 2 s on 4 vCPUs (Intel Xeon).", "phonopy, phonon density of states from given force constants (4 atoms): 2 s on 4 vCPUs (Intel Xeon).", "phonopy, phonon dispersion from given force constants (4 atoms): 2 s on 4 vCPUs (Intel Xeon).", "Together these used 1.8 vCPU-hours."]}}